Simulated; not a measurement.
{"formula": "CuSO4", "space_group": "C2/c", "property": "lattice thermal conductivity", "of": {"temperature_K": 600}, "method": {"name": "the phonons' Boltzmann equation with three-phonon, four-phonon and isotope scattering but none by spins, and wave-like tunnelling between branches, on forces from r²SCAN", "program": "The DFT code, phono3py 4.13 and FourPhonon 1.3, with our own scripts for the force constants", "known_error": "In our test of r²SCAN near 300 K on 7 crystals with such strongly damped phonons, it was typically a factor of 1.4 from the measured value, and mostly too low. None of those was a metal or a magnet, or held hydrogen."}, "notes": ["The crystal is taken as perfectly ordered, and any mixing of its elements on one kind of site, as in a solid solution, would usually lower the conductivity, and greatly if their masses differ widely.", "The conductivity is a mean over directions, for the perfect lattice as it is at 0 K, whether or not that survives to this temperature.", "The force constants were fitted to the forces in 118 randomly displaced supercells, with Born charges found by perturbation theory with PBEsol+U, on the crystal as relaxed in that, with a U of 7 eV on Cu.", "The forces are those of the antiferromagnetic state that was calculated, at 0 K. Heat that the spins carry is left out, and so is their scattering of phonons. That scattering would lower the lattice's part, above all where the spins are disordered. In our test at 300 K, MnF₂, MnO and MnTe, and NiO and Fe₂O₃ with a U, came out at 0.7 to 1.4 times their measured conductivities, but Cr₂O₃ at 3.4 times.", "The strongest bonds set the cubic forces' share, which says little of a loosely held atom.", "The carriers' medians are weighted by the heat that each mode carries, and that of the free path needn't be the product of the other two. These medians follow whichever modes still carry the heat, so more scattering can raise them.", "The carriers' speed along a direction is only its part that way, and the figures that name no direction are of the mean.", "Branches are counted from the lowest at each wavevector.", "The phonons' mesh has 630 wavevectors, and a listed mode's share of the heat is that of all its equivalent wavevectors together. The modes nearest Γ also stand for the longer waves that the mesh misses, so their shares, and those of the lowest frequencies, depend on the mesh. The four-phonon rates are sampled at random, so the lifetime and share of a mode that is scattered mostly that way can be far off.", "Tunnelling between branches is in the conductivity, and is left out of the shares of the heat and of the medians.", "An element's sites are numbered in the order in which the structure lists them.", "The heat capacity and the diffusivity too are the vibrations' alone.", "Wavevectors q are in the reciprocal axes of the conventional cell.", "The remaining notes are on the crystal's structure and ground state.", "r²SCAN can choose the wrong magnetic order, or give one to a crystal that really has none."], "caution": "Some of these results are doubtful; see the notes after them.", "values": {"conductivity_W_per_m_K": 2.4, "conductivity_by_axis_W_per_m_K": {"a": 3.6, "b": 1.2, "c": 2.6}, "principal_conductivities_W_per_m_K": [1.2, 2.4, 3.6], "isotopically_pure_conductivity_W_per_m_K": 2.4, "conductivity_in_100_nm_grains_W_per_m_K": 2.1, "conductivity_by_axis_within_one_100_nm_grain_W_per_m_K": {"a": 3.0, "b": 1.1, "c": 2.2}, "frequency_below_which_heat_is_carried_in_100_nm_grains_cm-1": {"50%": 61, "90%": 255}, "percent_of_heat_by_the_lowest_three_branches_in_100_nm_grains": 66, "lattice_thermal_diffusivity_mm2_per_s": 0.87, "isochoric_heat_capacity_MJ_per_m3_K": 2.78, "heat_carriers": {"median_free_path_nm": 11, "median_speed_km_per_s": 2.9, "median_lifetime_ps": 3.8, "percent_of_heat_capacity_that_carries_half_the_heat": 0.88}, "heat_carriers_along_the_best_direction": {"median_speed_km_per_s": 2.6, "median_lifetime_ps": 4.4, "percent_of_heat_capacity_that_carries_half_the_heat": 0.45}, "heat_carriers_along_the_worst_direction": {"median_speed_km_per_s": 1.5, "median_lifetime_ps": 4.3, "percent_of_heat_capacity_that_carries_half_the_heat": 0.5}, "frequency_below_which_heat_is_carried_cm-1": {"50%": 52, "90%": 226}, "percent_of_heat_by_frequency_cm-1": {"0 to 50": 48, "50 to 100": 24, "100 to 150": 12, "150 to 200": 4, "200 to 250": 3, "250 to 300": 3, "300 to 350": 3, "over 350": 3}, "percent_of_heat_by_branch": {"1": 25, "2": 25, "3": 23, "4": 3, "5": 5, "6": 4, "7 to 36": 16}, "modes_that_carry_the_most_heat": [{"branch": 3, "at": "q = (0, 0, 1/7)", "equivalent_wavevectors": 2, "frequency_cm-1": 30, "speed_km_per_s": 5.3, "lifetime_ps": 16, "percent_of_heat": 3.1}, {"branch": 3, "at": "q = (1/5, 0, 0)", "equivalent_wavevectors": 2, "frequency_cm-1": 46, "speed_km_per_s": 5.2, "lifetime_ps": 11, "percent_of_heat": 3.0}, {"branch": 1, "at": "q = (0, 1/9, 1/7)", "equivalent_wavevectors": 4, "frequency_cm-1": 13, "speed_km_per_s": 2.9, "lifetime_ps": 27, "percent_of_heat": 2.9}, {"branch": 2, "at": "q = (1/5, 1/9, 0)", "equivalent_wavevectors": 4, "frequency_cm-1": 38, "speed_km_per_s": 3.9, "lifetime_ps": 9.8, "percent_of_heat": 2.3}, {"branch": 2, "at": "q = (1/5, 0, 0)", "equivalent_wavevectors": 2, "frequency_cm-1": 31, "speed_km_per_s": 3.5, "lifetime_ps": 16, "percent_of_heat": 2.0}, {"branch": 1, "at": "q = (1/5, 1/9, 0)", "equivalent_wavevectors": 4, "frequency_cm-1": 19, "speed_km_per_s": 3.1, "lifetime_ps": 12, "percent_of_heat": 1.8}, {"branch": 2, "at": "q = (0, 1/9, 1/7)", "equivalent_wavevectors": 4, "frequency_cm-1": 33, "speed_km_per_s": 3.7, "lifetime_ps": 9.6, "percent_of_heat": 1.7}, {"branch": 2, "at": "q = (0, 0, 1/7)", "equivalent_wavevectors": 2, "frequency_cm-1": 21, "speed_km_per_s": 3.2, "lifetime_ps": 25, "percent_of_heat": 1.7}], "heat_capacity_weighted_anharmonic_linewidth_percent_of_frequency": 6.3, "that_linewidth_without_four_phonon_scattering_percent": 3.4, "cubic_forces_at_classical_thermal_displacements_percent_of_harmonic": 19, "four_phonon_percent_of_heat_carrying_phonons_scattering": 34, "tunnelling_percent_of_conductivity": 21}, "structure": {"cell": {"a": 7.618, "b": 5.432, "c": 7.477, "beta": 97.14}, "sites": [["Cu", "4c", 0.25, 0.25, 0], ["S", "4e", 0, 0.0881, 0.25], ["O", "8f", 0.0219, 0.243, 0.091], ["O", "8f", 0.1623, 0.0637, 0.7871]], "relaxed_in": "r²SCAN", "starting_structure": "a calculated one from the Alexandria database"}, "ground_state": {"method": "r²SCAN", "program": "dft", "energy_above_hull_meV_per_atom": 6, "magnetic_order": "antiferromagnetic"}, "notes_on_the_results": {"notes": ["The direction of the lowest principal value lies along b.", "The conductivity would be 56% higher without four-phonon scattering, and unchanged in the relaxation-time approximation.", "Our own correction for the longest sound waves, which phono3py's mesh samples poorly, gives 11% of the conductivity.", "The grains' walls are taken to scatter every phonon. The conductivity in grains includes 0.51 W/(m K) of tunnelling, which was calculated again with the walls' scattering added to the modes' widths. The values by axis within one grain include tunnelling.", "Tunnelling isn't calculated again for the mean values without four-phonon scattering and with one isotope of each element, but is held at 0.51 W/(m K).", "By the fitted force constants, the lowest optical mode at Γ is 116 cm⁻¹, moving the atoms mostly along b, with 83% of its kinetic energy on Cu and 14% on O; and the lowest mode of the waves that double the cell, at the zone-boundary point q = (1, 0, 0), is 35 cm⁻¹, with 50% of its kinetic energy on Cu and 49% on O (37% on O2 and 12% on O1). Under 40 cm⁻¹ the fit can be off by tens of cm⁻¹, and can hide a weak instability. A mode can be low because its atoms are heavy, so these shares needn't show which atom is held most loosely.", "At 600 K its phonons are strongly damped. Heat then also shifts their frequencies, which is left out, and can change the value by a third or more.", "A separate calculation of its harmonic spectrum, by frozen waves, found no imaginary mode at its own wavevectors.", "The remaining notes are on the crystal's structure and ground state.", "The crystal lies 6 meV per atom above another structure of this formula, a measured one (COD 9009830) in space group Pnma.", "Without a U, the gap in r²SCAN of a compound with moments on an open d shell can be several times too narrow."]}, "run_times": {"this_property": ["Drawing of randomly displaced supercells: 2 s on 4 vCPUs (Intel Xeon).", "r²SCAN single point, 122 runs (spin-polarised): from 8 s (48 atoms, 2×2×2 k-mesh) to 34 s (36 atoms, 45 k-points) on 16 vCPUs, summing to 30 min.", "PBEsol+U single point, 4 runs (12 atoms, spin-polarised): from 6 s to 8 s (both of those: 32 k-points, light settings) on 4 vCPUs (AMD EPYC), summing to 29 s.", "PBEsol+U single point (12 atoms, 256 k-points, spin-polarised): 14 s on 16 vCPUs (AMD EPYC).", "PBEsol+U search for the lowest filling of the orbitals, 2 runs (12 atoms, 18 k-points, spin-polarised, light settings): 5 s each on 4 vCPUs (AMD EPYC).", "PBEsol+U relaxation (12 atoms, 63 k-points, spin-polarised, 7 steps): 13 s on 16 vCPUs (AMD EPYC).", "PBEsol+U single point with band energies, 2 runs (12 atoms, 256 k-points, spin-polarised): 11 s (bands at 235 k-points) and 18 s (bands at 144 k-points) on 16 vCPUs (AMD EPYC).", "PBEsol+U DFPT permittivity and Born charges with their ground state (12 atoms, 100 k-points, further k-points of its own for the field's response, spin-polarised): 25 s on 16 vCPUs (AMD EPYC).", "phono3py and FourPhonon, phonon Boltzmann transport with three-phonon scattering and randomly sampled four-phonon processes, after a fit of force constants to given forces (12 atoms, 630 three-phonon q-points): 11 min on 16 vCPUs (AMD EPYC).", "Together these used 11 vCPU-hours."]}}